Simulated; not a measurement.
{"formula": "MgZn3Se4", "space_group": "P-43m", "property": "Pockels effect", "method": {"name": "r²SCAN perturbation theory for χ⁽²⁾, the Raman tensors, the Born charges and the vibrations at Γ, in a clamped cell at 0 K and at low optical frequency", "program": "The DFT code, with our own scripts for combining those by Veithen, Gonze and Ghosez's formula", "known_error": "In our tests on ten bulk crystals with gaps over 1.5 eV in r²SCAN, a main entry was typically 16% from the measured one and 0.6 to 1.3 times it, but three or four times off against films of AlN and GaN, and other entries were rougher."}, "notes": ["r is in Voigt's notation, with x, y and z along a, b and c. Symmetry gives the entries that aren't listed, and all change sign in the inverted crystal.", "Each largest value is over all polarisations of the light and directions of the field. The field's sense, which isn't given, is the one that makes r positive, and its parts' signs follow that.", "A field E changes the refractive index n by −n³rE/2.", "A direction in square brackets is a lattice vector's.", "The remaining notes are on the crystal's structure and ground state.", "The gap in r²SCAN is typically 20 to 30% too narrow, by our tests."], "values": {"largest_r_pm_per_V": 2.26, "largest_n3r_pm_per_V": 31.5, "largest_n3r_over_the_permittivity_along_the_field_pm_per_V": 3.6, "of_the_largest_r": {"light_polarised": "along [111]", "field": "along [111]", "electrons_part_pm_per_V": 2.16, "ions_part_pm_per_V": 0.1, "clamped_permittivity_along_the_field": 8.77, "vibrations_that_give_most": [{"frequency_cm-1": 198, "part_pm_per_V": 0.13, "kinetic_energy": "77% on Zn and 23% on Se"}, {"frequency_cm-1": 78, "part_pm_per_V": 0.08, "kinetic_energy": "55% on Se, 32% on Zn and 13% on Mg"}, {"frequency_cm-1": 301, "part_pm_per_V": -0.07, "kinetic_energy": "82% on Mg and 17% on Se"}]}, "r_pm_per_V": {"r41": -1.96}, "electrons_parts_pm_per_V": {"r41": -1.87}, "ions_parts_pm_per_V": {"r41": -0.09}, "refractive_index": 2.406}, "structure": {"cell": {"a": 5.738}, "sites": [["Mg", "1a", 0, 0, 0], ["Zn", "3c", 0, 0.5, 0.5], ["Se", "4e", 0.2562, 0.2562, 0.2562]], "relaxed_in": "r²SCAN", "starting_structure": "an ordered model of a disordered alloy, made by putting other elements into a structure from the Materials Project or the Crystallography Open Database and relaxing it with the learned potential PET-OMat"}, "ground_state": {"method": "r²SCAN", "program": "dft", "energy_above_hull_meV_per_atom": 14, "magnetic_order": "none"}, "notes_on_the_results": {"notes": ["The electrons' response keeps r²SCAN's own gap, which is about 2.1 eV on its k-mesh, though a mesh can miss the band edges. The cell is clamped, as above its acoustic resonances, so the part that a piezoelectric strain adds is left out.", "The product n³r is largest for about the same light and field as r.", "The ratio of n³r to the clamped permittivity along the field is largest for about the same light and field as r."]}, "run_times": {"this_property": ["r²SCAN DFPT Raman tensors and χ⁽²⁾ with their ground state (8 atoms, 4×4×4 k-mesh, 7×7×7 k-mesh for the density and further k-points of its own for the field's response): 68 s on 16 vCPUs (AMD EPYC).", "r²SCAN DFPT Γ-point phonons, permittivity and Born charges with their ground state (8 atoms, 5×5×5 k-mesh, 5×5×5 k-mesh for the density and further k-points of its own for the field's response): 76 s on 4 vCPUs (Intel Xeon 6975P-C).", "Together these used 23 vCPU-minutes."]}}